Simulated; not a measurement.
{"film": "amorphous In–Sn oxide (In:Sn = 5:1)", "defect": "one H in an oxygen vacancy", "series": "Single H atoms in oxygen vacancies in amorphous In–Sn oxide (In:Sn = 5:1), from site to site", "method": "Plane-wave PAW DFT in our DFT code, at the one k-point (¼, ¼, ¼) and at the film's own fixed lattice. r²SCAN found the structures, with the middle of a smooth cutoff at 330 eV in the searches and then at 540 eV. HSE06, DD-PBE0 and HISS are single points at those structures, at 510 eV. DD-PBE0 has 1/ε∞ = 0.242 of exact exchange, by the film's calculated ε∞, and HISS is a double range-separated hybrid. An even number of electrons was relaxed without spin, and then tested for a lower magnetic state in r²SCAN, but in the hybrids only at saddles with a narrow gap. \"HSE06, relaxed\" is no single point, but has each structure converged again in HSE06. At each charge DFT relaxed starting structures about the site, and for a full shell that stayed there a learned potential proposed more. The lowest form at the site was taken, which needn't be the lowest in the cell. Where hops were searched, it then settled, step by step, into any lower minimum that it reaches with its electrons kept, either over less than 0.2 eV or, if that minimum is no hop away, by a way no higher than its lowest hop. Values are for the settled form unless they say otherwise. Only forms with the H on metal were searched, and a hydroxyl beside trapped electrons may lie lower, as one did by 1.1 eV in r²SCAN in a cell of amorphous SnO₂. Further electrons count as the defect's if a metal within 4.2 Å of the H has a good share of them, so their trap may be a new bond beside it. Some starts at −1 moved metals, an O or the H by 1 to 3 Å to make room for one, and how fast such a form arises is unknown. The learned potential followed up only the first round of those starts, and only where that gave a new or lower form. A formation energy has the Fermi level at the conduction edge, counts O from ½O₂ and H from ½H₂ at rest, and has Kumagai and Oba's correction for a charge's images. A level (q/q′) is the Fermi level at which those charges tie. Levels are counted from the same method's conduction edge in the perfect cell, with its atoms at rest, so a negative one is in the gap and a positive one in the band. That edge is at Γ, from a 2×2×2 mesh. Electrons that spread over more than a quarter of the atoms are the band's, and give no value. Atoms' shares and charges, lengths and harmonic wavenumbers are r²SCAN's. A free energy adds the ideal gas and three modes for each atom that comes or goes, and no other change in the film's vibrations or edges. To see whether the glass itself had relaxed, each full shell's form was undone, with any missing O put back in the best of up to 25 holes. A form one hop away wasn't, and may include such a gain. It's the end of one of the lowest few hops, and others may end lower. A metal counts as bonded to O and to H within 2.65 and 2.45 Å for In and 2.6 and 2.35 Å for Sn. A bond to O is broken or made if it passes that by 0.15 Å on both sides. Coordinates are in Å from the O, the vacant site, the H or the middle of two H.", "film's_making": "The film is modelled by 6 cubic and periodic cells of 155 atoms, with no surface and no hydrogen of their own. They're fully oxidised (In at +3, Sn at +4), so no cation dopes them, and they have no carriers. A learned potential cooled each from a melt, at 30 K/ps from 1,900 to 700 K, at no pressure. Its cations began mixed at random, and cells so small can't show whether they would separate. 3 more of this film's cells were dropped for beginning to crystallise. r²SCAN relaxed the cells to zero pressure, though a cube keeps a shear stress, mostly of 1 to 2 GPa, and aged them: it put a vacancy (neutral, and +2) or a proton at each O, or a hydride beside each metal atom, relaxed, undid that and relaxed again, and kept forms that were over 0.04 eV lower with no O–O or metal–metal bond. A wider search can still find lower ones. A sputtered or ALD film isn't made so, and its structure may differ.", "known_errors": "A random sample of defects was repeated, across some tens of amorphous oxides of In or Sn with various other cations. At the same structures, 34 r²SCAN levels differed in VASP by 0.03 eV, and 70 formation energies by 0.05 (root mean squares; 2 and 4% of the gap). From each method's conduction edge, 136 levels lay on average 0.53 eV higher in r²SCAN than in the RPA with G₀W₀'s edge, and 0.38 higher in HSE06 (20 and 14% of G₀W₀'s gap). DD-PBE0's and HISS's differed from the RPA's by 2 and 4% of it (root mean squares), though their gaps are 19 and 23% wider. None of those was a one-electron level, or that of a hydroxyl's own search. The following tests are of the same methods in amorphous In–Ga–Zn oxides, and not in this film. At 34 sites r²SCAN's search was repeated with twice the effort and another seed. Of their 60 forms, 49 kept their energy within 0.05 eV. Seven came out lower, by up to 0.4 eV (about 30% of r²SCAN's gap), and four higher, by up to 0.75. Forms in five compositions were relaxed again in cells eight times as large, in r²SCAN at the lower cutoff and with no new search. Some bare vacancies then gave their electrons to the band, and fell by 0.4 to 1.5 eV (30% of r²SCAN's gap or more), so the small cell can hold forms that a film wouldn't. They were all three neutral ones whose filled level lay within 0.3 eV of the conduction edge, three of 13 from there to 0.7, and seven of nine at +1 within 0.6, but none of 13 deeper forms. With electrons kept at the defect, 39 levels moved by 0.05 eV (root mean square; 4% of that gap), and 81 formation energies by 0.06, but 20 others, in which more than five atoms move over 0.5 Å, by 0.18 (15%). Those tests were made before starts that rearrange the film were added at −1. With about twice the starts, that form's energy then stayed within 0.05 eV at 11 of 16 sites, fell at two, by up to 0.7 eV (about half of r²SCAN's gap), and rose at three, by up to 0.5. In cells eight times as large, 20 forms with two electrons trapped beside one H were relaxed again too. Five of the nine whose filled level lay over r²SCAN's conduction edge or within 0.3 eV of it gave them to the band, but none of 11 deeper ones. With their electrons kept, their levels moved by 0.05 eV (root mean square; 3% of r²SCAN's gap).", "lab_check": "Nothing that this method gives for defects in this film has been checked against measurements. Against six measured amorphous oxides with Sn or Mg, HSE06's gaps were on average 31% too narrow, and HISS's and DD-PBE0's 12 and 15% off (root mean squares). What follows is of the same method in oxides of In, Ga and Zn alone. We found no measured thermodynamic level or formation energy of this defect in an amorphous film, so those and their trends with composition are unchecked. In crystalline ZnO, r²SCAN makes H on an O site a shallow donor, as is observed. Five of hydrogen's harmonic wavenumbers in crystalline ZnO and In₂O₃ were 5.3% from measured ones in r²SCAN (root mean square, with the stretches' anharmonicity taken out), which just misses our bar of 5%. This defect's two were 8% low and 5% high. HSE06's gap of amorphous InGaZnO₄ is 21% under measured ones, and DD-PBE0's and HISS's are 8 to 9% over.", "cell": {"atoms": "In50 Sn10 O95", "side_Å": 12.69, "film's_density_g/cm³": 6.92}, "site": "cell 6, site 113 (In4), an O that was chosen at random, apart from its cell's others", "that_O_in_the_perfect_film": {"its_metals_(and_how_many_O_each_has)": "In at 2.11 Å (5 O), In at 2.21 Å (6 O), In at 2.22 Å (6 O), In at 2.37 Å (6 O)", "Bader_charge_e": -1.3, "electron's_potential_energy_over_the_mean_at_O_eV": -0.04, "atoms_within_3.5_Å_xyz": "O 0.00 0.00 0.00; In 0.34 -1.12 -1.75; In -1.71 1.40 0.15; In -0.93 -1.78 0.94; In 1.20 0.57 1.96; In 1.50 1.94 -1.19; O -0.80 1.61 2.08; O 2.14 -1.25 1.28; O -1.68 -1.80 -1.32; O 2.12 -0.06 -1.92; O -2.61 -0.43 1.19; O -0.09 -0.88 2.80; O -0.26 2.88 -0.60; O 2.67 1.40 0.54; O -2.01 1.40 -2.00; In 3.39 -0.61 -0.24"}, "cell's_gap_eV": {"r²SCAN": 1.0, "HSE06": 1.96, "DD-PBE0": 2.58, "HISS": 2.93, "HSE06, relaxed": 2.05}, "calculated_static_permittivity_in_the_correction": 17.0, "charges": [{"charge": "+1", "starting_structures": "28", "hydrogen_is": "H on metal", "hydrogen": [{"nearest_O_Å": 2.623, "its_metals": "In at 1.93 Å (4 O), In at 2.04 Å (5 O)", "Bader_charge_e": -0.49}], "from_the_chosen_site_Å": 0.32, "film's_change": {"furthest_move": "O by 0.31 Å"}, "atoms_within_3.5_Å_xyz": "H 0.00 0.00 0.00; In 0.30 -0.80 -1.73; In -0.95 -1.54 0.93; In -1.75 1.80 0.16; In 1.29 0.91 2.09; O -1.68 -1.52 -1.33; O 2.13 -0.88 1.28; O 2.02 0.32 -1.82; O -2.52 -0.08 1.12; O -0.08 -0.56 2.73; O -0.70 1.90 2.00; O -1.75 1.55 -1.95; In 1.60 2.38 -1.22; O 2.63 1.76 0.57; O -0.20 3.16 -0.56; O 0.77 -2.80 -1.65; In 3.40 -0.25 -0.23", "H's_wavenumbers_cm⁻¹": [1242, 970, 664], "formation_energy_eV": {"r²SCAN": 2.83, "HSE06": 2.69, "DD-PBE0": 2.97, "HISS": 3.33, "HSE06, relaxed": 2.73}, "of_which_the_images'_correction_in_r²SCAN_eV": 0.09, "a_lower_form_one_hop_away": {"hop": "from H on metal to a hydroxyl", "barrier_in_r²SCAN_eV": 0.78, "formation_energy_eV": {"r²SCAN": 2.17, "HSE06": 1.95, "DD-PBE0": 2.25, "HISS": 2.75, "HSE06, relaxed": 1.98}}, "to_add_for_a_free_energy_eV": {"for its H, against 0.05 bar of H₂": {"100 °C": 0.29, "250 °C": 0.41}, "note": "Those two gases can't be in equilibrium together. In H₂, water sets a far lower potential for O, which wasn't calculated."}}, {"charge": "0", "starting_structures": "7, of which 6 gave electrons to the conduction band", "hydrogen_is": "H on metal", "hydrogen": [{"nearest_O_Å": 2.569, "its_metals": "In at 1.91 Å (4 O), In at 2.02 Å (5 O)", "Bader_charge_e": -0.49}], "trapped_electrons": {"of_the_highest_filled_level": "In with 5 O has 19% (and gains 0.35 e), In with 4 O has 9% (and gains 0.23 e), In with 5 O has 7% (and gains 0.12 e)", "closest_of_those_metals": "In–In at 3.54 Å, against 3.52 in the perfect film"}, "from_the_chosen_site_Å": 0.38, "film's_change": {"furthest_move": "O by 2.99 Å", "move_over_0.5_Å": "2 O", "bonds_broken": "4 In–O", "bonds_made": "4 In–O"}, "trapped_electrons'_Kohn–Sham_level_eV": {"r²SCAN": -0.04, "HSE06": -0.42, "DD-PBE0": -1.0, "HISS": -0.9}, "formation_energy_eV": {"r²SCAN": 5.93, "HSE06": 5.73, "DD-PBE0": 5.74, "HISS": 6.15}}, {"charge": "−1", "starting_structures": "113, of which 78 gave electrons to the conduction band, 4 trapped their charge elsewhere in the film and 1 went to another place or bonding", "hydrogen_is": "H on metal", "hydrogen": [{"nearest_O_Å": 2.575, "its_metals": "In at 1.91 Å (4 O), In at 1.99 Å (5 O)", "Bader_charge_e": -0.49}], "trapped_electrons": {"of_the_highest_filled_level": "In with 4 O has 21% (and gains 0.61 e), In with 4 O has 16% (and gains 0.45 e)", "closest_of_those_metals": "In–In at 2.93 Å, against 3.65 in the perfect film"}, "from_the_chosen_site_Å": 0.34, "film's_change": {"furthest_move": "O by 2.09 Å", "move_over_0.5_Å": "3 O, 1 Sn and 2 In", "bonds_broken": "8 In–O and 1 Sn–O", "bonds_made": "6 In–O and 1 Sn–O"}, "atoms_within_3.5_Å_xyz": "H 0.00 0.00 0.00; In 0.45 -0.79 -1.68; In -0.92 -1.55 0.86; In 1.29 0.96 1.98; O -1.59 -1.51 -1.35; In -2.00 1.62 0.11; O 2.15 -0.84 1.17; O -0.10 -0.47 2.66; O 2.05 0.49 -1.78; O -0.77 1.98 1.79; O -2.56 -0.16 1.12; O -1.62 1.58 -1.94; In 1.60 2.58 -1.14; O 2.76 1.81 0.62; O 0.80 -2.83 -1.67; O 0.25 -3.03 1.55", "H's_wavenumbers_cm⁻¹": [1290, 1040, 695], "trapped_electrons'_Kohn–Sham_level_eV": {"r²SCAN": -0.09, "HSE06": -0.56, "DD-PBE0": -1.15, "HISS": -1.04, "HSE06, relaxed": -0.67}, "formation_energy_eV": {"r²SCAN": 5.3, "HSE06": 4.81, "DD-PBE0": 4.55, "HISS": 4.71, "HSE06, relaxed": 4.76}, "of_which_the_images'_correction_in_r²SCAN_eV": 0.03, "to_add_for_a_free_energy_eV": {"note": "Those two gases can't be in equilibrium together. In H₂, water sets a far lower potential for O, which wasn't calculated."}}], "level_(+1/−1)_from_the_conduction_edge_eV": {"r²SCAN": 1.23, "HSE06": 1.06, "DD-PBE0": 0.79, "HISS": 0.69, "HSE06, relaxed": 1.02}, "that_level_with_the_lower_forms_one_hop_away_eV": {"r²SCAN": 1.56, "HSE06": 1.43, "DD-PBE0": 1.15, "HISS": 0.98, "HSE06, relaxed": 1.39}, "stable_charge_at_the_conduction_edge,_before_any_hop": {"r²SCAN": "+1", "HSE06": "+1", "DD-PBE0": "+1", "HISS": "+1", "HSE06, relaxed": "+1"}, "those_methods_agree_on_it": true, "formation_energy_of_this_site's_vacancy_with_no_H,_before_any_settling_elsewhere,_by_charge_eV": {"+2": {"r²SCAN": 2.53, "HSE06": 2.49, "DD-PBE0": 3.06, "HISS": 3.55, "HSE06, relaxed": 2.57}, "0": {"r²SCAN": 3.45, "HSE06": 3.19, "DD-PBE0": 3.21, "HISS": 3.7, "HSE06, relaxed": 3.17}}, "energy_of_filling_it_from_H₂,_for_each_H,_with_electrons_at_the_conduction_edge_eV": {"from charge 0 to +1": {"r²SCAN": -0.62, "HSE06": -0.5, "DD-PBE0": -0.24, "HISS": -0.37, "HSE06, relaxed": -0.45}, "from charge +2 to +1": {"r²SCAN": 0.3, "HSE06": 0.2, "DD-PBE0": -0.08, "HISS": -0.22, "HSE06, relaxed": 0.16}}, "notes": ["At charge 0, in relaxed HSE06, the electrons lie in the conduction band, so there is no value.", "At charge 0, in r²SCAN and HSE06, the highest filled level lies over the conduction edge or within 0.6 eV of it, so in a larger cell the band may take its electrons.", "At charge 0, the program warns of gap_may_close in relaxed HSE06.", "At charge 0, relaxing in HSE06 led to another structure, with a move of 3.2 Å, so that has no value.", "At charge 0, the form given is a separate and much higher structure, and not the lowest charge's form with one electron fewer, so no level is taken from it.", "At charge −1, in r²SCAN, the highest filled level lies over the conduction edge or within 0.3 eV of it, so in a larger cell the band may take its electrons.", "At charge −1, a start whose charge was trapped further off, and so doesn't count as this defect's, lay 0.4 eV lower in the search.", "At charge −1, a start in which the vacancy or its H went to another place or bonding lay 0.3 eV lower in the search.", "At charge −1, the film doesn't go back once the defect is undone, but in r²SCAN stays 0.75 eV over where it began."], "note_on_the_runs": "A run of rough relaxations has up to four, with the time of all and the steps of the longest.", "run_times": ["rough r²SCAN relaxations of a search, in our DFT code, 62 runs (155 atoms): 73 to 2,692 s each on 4 vCPUs (AMD EPYC, AMD EPYC 9755, Intel Xeon).", "relaxations with a learned potential, and not DFT, 2 runs (155 atoms): 7 to 11 s each on one shared H100.", "r²SCAN relaxation and single point, in our DFT code, 6 runs (155 atoms): 170 to 509 s each on 8 vCPUs (AMD EPYC, AMD EPYC 9755, Intel Xeon).", "single points in HSE06, DD-PBE0, HISS, with the search for lower states, in our DFT code, 5 runs (155 atoms): 38 to 82 s each on one H100.", "HSE06 relaxation and single point, in our DFT code, 5 runs (155 atoms): 21 to 71 s each on one H100.", "r²SCAN force constants by finite differences, in our DFT code, 3 runs (155 atoms): 135 to 166 s each on 8 vCPUs (AMD EPYC).", "the molecule O₂ in each method, in our DFT code (2 atoms): 290 s on 8 vCPUs (AMD EPYC).", "the molecule H₂ in each method, in our DFT code (2 atoms): 97 s on 8 vCPUs (AMD EPYC).", "single points in r²SCAN, HSE06, DD-PBE0, HISS, with the search for lower states, in our DFT code (155 atoms): 3,739 s on 32 vCPUs (Intel Xeon).", "single points in HSE06, with the search for lower states, in our DFT code (155 atoms): 35 s on one H100."]}